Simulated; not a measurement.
{"formula": "PbBi6Te10", "space_group": "R-3m", "property": "spin–orbit splittings at the band edges", "method": {"name": "r²SCAN with spin–orbit coupling", "program": "dft", "known_error": "In our tests on 11 semiconductors with no atom heavier than tellurium, r²SCAN's split-off energies were typically 5% under the measured ones (in Carrier and Wei, arXiv:cond-mat/0403409), while its gaps are usually too narrow, and its spin splittings have had only one test against measurement (Sakano et al., arXiv:1205.3005)."}, "notes": ["The bands, and so the gap, were made self-consistent with spin–orbit coupling, with no atom moved.", "The crystal has an inversion, which with time reversal keeps every level twofold, so no band's spins are split.", "Coordinates of k are in the reciprocal axes of the conventional cell.", "The remaining notes are on the crystal's structure and ground state.", "The ground state's band edges weren't searched for again with spin–orbit coupling, so its gap with that may be too wide. The ground state's two gaps alone don't show whether spin–orbit coupling has inverted the bands.", "Without spin–orbit coupling, the gap in r²SCAN+rVV10 of a compound of Pb, Bi or Po can be far wider than the real one, as it is in PbTe and Bi₂Te₃.", "With spin–orbit coupling a gap in r²SCAN+rVV10 is usually too narrow, unless the bands are inverted, so it needn't be nearer the real one than the gap without."], "caution": "Some of these results are doubtful; see the notes after them.", "values": {"r²SCAN_gap_without_the_coupling_eV": 0.7, "r²SCAN_gap_with_the_coupling_eV": 0.08, "valence_top_at": "zone-boundary point k = (0, 0, 1.5)", "conduction_bottom_at": "near k = (0, 0, 0.5)", "valence_spin_splitting_meV": 0, "valence_spin_splitting_coefficient_α_eV_Å": 0, "conduction_spin_splitting_meV": 0, "conduction_spin_splitting_coefficient_α_eV_Å": 0}, "structure": {"cell": {"a": 4.415, "c": 105.404}, "sites": [["Pb", "3a", 0, 0, 0], ["Bi", "6c", 0, 0, 0.2353], ["Bi", "6c", 0, 0, 0.2954], ["Bi", "6c", 0, 0, 0.47], ["Te", "6c", 0, 0, 0.054], ["Te", "6c", 0, 0, 0.1173], ["Te", "6c", 0, 0, 0.1806], ["Te", "6c", 0, 0, 0.3519], ["Te", "6c", 0, 0, 0.4153]], "relaxed_in": "r²SCAN+rVV10", "starting_structure": "a calculated one from the Materials Project"}, "ground_state": {"method": "r²SCAN+rVV10", "program": "dft", "energy_above_hull_meV_per_atom": 0, "magnetic_order": "none"}, "notes_on_the_results": {"notes": ["In so narrow a gap the coupling may have inverted the bands, which this calculation doesn't check.", "Without the coupling, the valence edge at the zone-boundary point k = (0, 0, 1.5) has three levels within 196 meV. With it, the second pair of levels there lies 112 meV lower than the first, and the third 196 meV lower. The closest fit to one threefold level has a split-off energy of 59 meV. That doesn't count as a value, since the fit misses one of the levels by 13 meV.", "Without the coupling, the conduction edge isn't a threefold level that lies clear of the other bands, so it gets no split-off energy."]}, "run_times": {"this_property": ["r²SCAN single point, 2 runs (17 atoms): 9 s (25 k-points) and 18 s (100 k-points) on 4 vCPUs (AMD EPYC).", "r²SCAN single point with band energies (17 atoms, 49 k-points, bands at 35 k-points): 13 s on 16 vCPUs (AMD EPYC).", "r²SCAN single point with band energies (17 atoms, 49 k-points, bands at 3 k-points): 23 s on 4 vCPUs (AMD EPYC).", "r²SCAN+SOC single point with band energies (17 atoms, 49 k-points, with a search for the band edges over many further k-points): 31 s on 16 vCPUs (AMD EPYC).", "Together these used 15 vCPU-minutes."]}}